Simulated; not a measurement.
{"formula": "Dy4B4O11F2", "space_group": "C2/c", "property": "orbital make-up of the electronic states", "method": {"name": "r²SCAN, with Löwdin's projections of the states", "program": "our DFT code", "known_error": "In our tests on 61 crystals, our DFT code and VASP agreed within 0.05 eV on a centre and 1 point on a share nine times in ten, but another choice of orbitals often changes a share by 10 to 60% of itself, and typically moves a centre by 0.1 eV, or by 0.3 for an early metal's d and 0.7 for a metal's p."}, "notes": ["Our DFT code projects the states on free atoms' orbitals, made orthogonal by Löwdin's method, and our own script averages over energy, so counts and shares are approximate.", "A shell's centre is the mean energy of the middle 80% of its filled states, over all its element's atoms, and its marks are the means around their 10% and 90% points. Its count includes its share of the bonds, so a formally empty shell has one too.", "What a shell has below the lowest energy that is counted, as in the 2s bands of N, O and F, is left out, so its count can be short.", "Energies are from the valence-band top, and states are counted down to −12 eV. A shell may have gaps between its marks, so its centre is a mean and needn't be a level. Weight in a distant band can pull a mark far out, and the centre too.", "The shares of the highest filled and the lowest empty state are means over any states that are degenerate with them. Those within 0.3 eV can differ, since a flatter band nearby can outweigh that state.", "The rest of the states lies in shells that aren't named, such as most elements' outer s, or in no orbital, as between the atoms. Most metals' empty p shells aren't projected on, so their neighbours' counts and shares take in part of that weight.", "The d shell of Dy is wide enough to take in part of the neighbours' states, so its weight in the filled states can be too high.", "The remaining notes are on the crystal's structure and ground state.", "Dy is calculated as trivalent, with its 4f electrons held in the core, so their moment and levels are left out. Its PAW file is pslibrary's, regenerated with an added f projector that was set by agreement with VASP.", "The gap in r²SCAN is usually too narrow, but the 4f levels that are left out, above all Pr's and Tb's, can really lie inside a wide gap, and make the real one narrower still."], "values": {"filled_shells": {"Dy 5d": {"electrons_per_atom": 1.1, "centre_eV": -3.1, "lower_mark_eV": -5.7, "upper_mark_eV": -0.8}, "B 2p": {"electrons_per_atom": 1.0, "centre_eV": -4.88, "lower_mark_eV": -7.2, "upper_mark_eV": -2.5}, "O 2p": {"electrons_per_atom": 4.9, "centre_eV": -2.66, "lower_mark_eV": -6.0, "upper_mark_eV": -0.5}, "F 2p": {"electrons_per_atom": 5.6, "centre_eV": -3.69, "lower_mark_eV": -4.9, "upper_mark_eV": -2.2}}, "shares_within_0.3_eV_of_the_valence_band_top_percent": {"O 2p": 93, "Dy 5d": 4, "F 2p": 1, "the rest": 2}, "shares_within_0.3_eV_of_the_conduction_band_bottom_percent": {"Dy 5d": 72, "B 2p": 12, "O 2p": 7, "F 2p": 1, "the rest": 8}, "shares_of_the_highest_filled_state_percent": {"O 2p": 95, "Dy 5d": 2, "F 2p": 1, "the rest": 2}, "shares_of_the_lowest_empty_state_percent": {"Dy 5d": 70, "B 2p": 15, "O 2p": 6, "the rest": 9}}, "structure": {"cell": {"a": 13.363, "b": 4.577, "c": 13.592, "beta": 91.44}, "sites": [["Dy", "8f", 0.0589, 0.0205, 0.3702], ["Dy", "8f", 0.2194, 0.0174, 0.1304], ["B", "8f", 0.0936, 0.4761, 0.2135], ["B", "8f", 0.0962, 0.4562, 0.5229], ["O", "4e", 0, 0.3412, 0.25], ["O", "8f", 0.0797, 0.164, 0.5336], ["O", "8f", 0.0873, 0.3633, 0.1044], ["O", "8f", 0.0978, 0.217, 0.7233], ["O", "8f", 0.1157, 0.4377, 0.9316], ["O", "8f", 0.1766, 0.3154, 0.2565], ["F", "8f", 0.2306, 0.0275, 0.4218]], "relaxed_in": "r²SCAN", "starting_structure": "a calculated one from the Materials Project"}, "ground_state": {"method": "r²SCAN", "program": "our DFT code", "energy_above_hull_meV_per_atom": 34, "magnetic_order_without_4f_moments": "none"}, "run_times": {"this_property": ["Our DFT code, r²SCAN single point with density of states (42 atoms, 108 k-points, 676-point k-mesh for the density of states): 2.3 min on 16 vCPUs (AMD EPYC)."]}}